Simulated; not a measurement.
{"formula": "Bi2(SO4)3", "space_group": "C2/c", "property": "effective masses", "method": {"name": "r²SCAN without spin–orbit coupling or phonons, as the bare bands' conductivity masses, averaged over each edge's carriers at 300 K", "program": "The DFT code and BoltzTraP2 26.3.1"}, "notes": ["A carrier's mass is the harmonic mean over directions.", "The distance to the next band is the least at one k-point, among the states within 0.1 eV of the edge.", "Spin–orbit coupling on its heavy atoms can change the masses markedly.", "Coordinates of k are in the reciprocal axes of the conventional cell.", "The remaining notes are on the crystal's structure and ground state.", "With spin–orbit coupling a gap in r²SCAN is usually too narrow, so it needn't be nearer the real one than the gap without."], "caution": "Some of these results are doubtful; see the notes after them.", "structure": {"cell": {"a": 17.426, "b": 6.807, "c": 8.354, "beta": 101.53}, "sites": [["Bi", "8f", 0.1498, 0.1051, 0.0527], ["S", "4e", 0, 0.9295, 0.25], ["S", "8f", 0.189, 0.4088, 0.6937], ["O", "8f", 0.0214, 0.1906, 0.8993], ["O", "8f", 0.0693, 0.0559, 0.2439], ["O", "8f", 0.1425, 0.409, 0.166], ["O", "8f", 0.1517, 0.2544, 0.5847], ["O", "8f", 0.1982, 0.3522, 0.8698], ["O", "8f", 0.2285, 0.056, 0.3261]], "relaxed_in": "r²SCAN", "starting_structure": "a calculated one from the Materials Project"}, "values": {"electron_mass_mₑ": 2.5, "electron_masses_by_direction_mₑ": {"at 2° from the normal to the ab plane": 1.7, "along b": 2.3, "at 2° from a": 5.3}, "electron_density_of_states_mass_mₑ": 3.7, "effective_density_of_conduction_states_at_300_K_per_cm3": 1.8e+20, "conduction_bottom_at": "zone-boundary point k = (0.5, 0.5, 0)", "distance_to_the_next_conduction_band_eV": 0.03, "hole_mass_mₑ": 4.7, "hole_masses_by_direction_mₑ": {"along b": 2.2, "at 4° from c": 7.7, "at 4° from the normal to the bc plane": 19}, "hole_density_of_states_mass_mₑ": 8.7, "effective_density_of_valence_states_at_300_K_per_cm3": 6.5e+20, "valence_top_at": "near k = (0, 0.29, 0)", "distance_to_the_next_valence_band_eV": 0.0}, "ground_state": {"method": "r²SCAN", "program": "dft", "energy_above_hull_meV_per_atom": 0, "magnetic_order": "none"}, "notes_on_the_results": {"notes": ["The remaining notes are on the crystal's structure and ground state.", "Learned potentials relaxed some other structures of this formula and put them higher, and DFT didn't calculate them, so one may still be lower.", "Without spin–orbit coupling, a wide gap in r²SCAN of an oxide of Bi is typically within about 10% of the measured edge of absorption."], "on_the_method": {"known_error": "We have no test on bands as narrow as its holes', whose masses depend strongly on the functional, and whose real carriers often hop as small polarons."}}, "run_times": {"this_property": ["r²SCAN single point with band energies, 5 runs (34 atoms, 30 k-points): from 13 s (bands at 37 k-points) to 1.7 min (bands at 320 k-points) on 16 vCPUs, summing to 5.4 min.", "BoltzTraP2, band interpolation and Boltzmann transport (34 atoms, 15 bands, 533 irreducible k-points): 7 s on 4 vCPUs (AMD EPYC).", "Together these used 87 vCPU-minutes."]}}